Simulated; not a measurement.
{"formula": "CsTmZnTe3", "space_group": "Cmcm", "property": "point defect", "of": {"defect": "Tm on Cs's site"}, "method": {"name": "HSE06 supercell at one k-point, with the atoms held where r²SCAN+rVV10 left them after a search in PBEsol, and corrected for its size, with the 4f electrons of Tm held in the core, as many as Tm³⁺ has", "program": "VASP 6.6.1, with our DFT code for the band gap and the permittivities, and pydefect 0.10.1 for the correction", "known_error": "This sort of defect wasn't checked systematically, but donors' levels deeper than 0.1 eV were 0.3 eV from measured ones on average, and anion vacancies' 0.5 eV; any level at which the 4f shell of Tm gains or loses an electron is missing, and so is any charge that needs one."}, "notes": ["Charges from +2 to 0 were calculated, in a supercell of 48 atoms whose images lie 10.6 Å apart. There, at one mean-value k-point, away from Γ, VASP relaxed twelve defect structures with PBEsol, and then, with r²SCAN+rVV10, the best at each charge that the defect held. A relaxation stops, often at its first step in the second functional, once it is predicted to gain under 4 meV more in the first or 8 meV in the second, and that gain is counted. One that runs out of steps may have up to 50 meV left. The size correction (after Kumagai and Oba) uses a static permittivity of 7.1 to 13.5 by axis.", "The remaining notes are on the crystal's structure and ground state.", "Tm is calculated as trivalent, with its 4f electrons held in the core, so their moment and levels are left out. Its PAW file is pslibrary's, regenerated with an added f projector that was set by agreement with VASP.", "Tm's empty 4f level may really lie below the conduction band, and narrow the gap.", "The gap in r²SCAN+rVV10 is typically 20 to 30% too narrow, by our tests.", "With spin–orbit coupling a gap in r²SCAN+rVV10 is usually too narrow, so it needn't be nearer the real one than the gap without.", "The ground state's values with spin–orbit coupling are our DFT code's without it, plus the changes that VASP finds in r²SCAN, since our DFT code can't add it with our PAW files that hold 4f electrons in the core."], "caution": "Some of these results are doubtful; see the notes after them.", "values": {"host_band_gap_eV": 2.09, "stable_charges": [2, 1, 0], "further_charges_may_be_stable": true, "transition_levels": [{"charges": "+2/+1", "above_valence_band_eV": 1.31, "below_conduction_band_eV": 0.78}, {"charges": "+1/0", "above_valence_band_eV": 1.7, "below_conduction_band_eV": 0.39}]}, "structure": {"cell": {"a": 4.346, "b": 16.742, "c": 11.509}, "sites": [["Cs", "4c", 0, 0.2549, 0.25], ["Tm", "4a", 0, 0, 0], ["Zn", "4c", 0, 0.5401, 0.25], ["Te", "4c", 0, 0.9419, 0.25], ["Te", "8f", 0, 0.3784, 0.5547]], "relaxed_in": "r²SCAN+rVV10", "starting_structure": "a measured one from the Crystallography Open Database"}, "ground_state": {"method": "r²SCAN+rVV10", "program": "our DFT code", "energy_above_hull_meV_per_atom": 0, "magnetic_order_without_4f_moments": "none"}, "notes_on_the_results": {"notes": ["VASP then ran HSE06 on three of the defect's structures and on the perfect cell, with the atoms held. Those are the states that were stable in r²SCAN or might become so, and the hybrid hasn't tested any other charge. The valence-band top is the perfect cell's highest level, moved by r²SCAN's step from its k-point to the true top, and the gap of 2.1 eV is HSE06's by our DFT code. These values leave out spin–orbit coupling, which narrows the ground state's gap by 0.24 eV. The 4f electrons of Tm are held in the core, so any band edge, level or trapping that they would bring is left out.", "As the Fermi level rises through the gap, the defect's charge goes from +2 to +1, then 0. (+2/+1) lies 1.31 eV above the valence-band top and 0.78 eV below the conduction-band bottom. (+1/0) lies 1.70 eV above the valence-band top and 0.39 eV below the conduction-band bottom. No negative state was found to be stable in the gap.", "Counting from the valence-band top, the study from r²SCAN+rVV10's energies, in the same gap, has (+2/+1) at 1.23 eV; (+1/0) at 1.59 eV.", "At a charge of +2, it has 2 Zn at 3.00 to 3.03 Å, 5 Te at 3.01 Å and 2 Tm at 3.81 Å, where Cs had 8 Te at 3.81 to 4.07 Å, 2 Zn at 4.20 Å and 2 Cs at 4.35 Å (of which 2 Cs are now 4.73 to 4.86 Å away and 4 Te are now 5.44 to 5.67 Å away), and lies 2.1 Å off the site. At a charge of +1, with one unpaired electron and 38% of the atoms' spin on one Tm, it has 2 Zn at 2.91 to 2.97 Å, 5 Te at 2.91 to 3.05 Å and 2 Tm at 3.68 Å, where Cs had 8 Te at 3.81 to 4.07 Å, 2 Zn at 4.20 Å and 2 Cs at 4.35 Å (of which 2 Cs are now 4.78 to 4.88 Å away and 4 Te are now 5.53 to 5.83 Å away), and lies 2.3 Å off the site. At a charge of 0, it has 5 Te at 2.85 to 3.07 Å and 2 Zn at 2.86 to 2.95 Å, where Cs had 8 Te at 3.81 to 4.07 Å, 2 Zn at 4.20 Å and 2 Cs at 4.35 Å (of which 2 Cs are now 4.82 to 4.88 Å away and 4 Te are now 5.51 to 5.92 Å away), and lies 2.4 Å off the site.", "No run was made at a negative charge, since the search stops where PBEsol shows no level of the defect's own for more electrons, so such a state isn't ruled out.", "At a charge of +2, +1 and 0 it has moved so far that it is really an interstitial beside a vacancy. Only the nearest neighbours are listed, so longer bonds may be left out.", "In r²SCAN another spin lay about as low at a charge of 0. The hybrid wasn't run with that spin, so such a charge may be more stable than it seems here.", "The remaining notes are on the crystal's structure and ground state.", "The ground state's band edges weren't searched for again with spin–orbit coupling, so its gap with that may be too wide."]}, "run_times": {"this_property": ["Our DFT code, r²SCAN single point, 2 runs (12 atoms): 7 s (24 k-points) and 13 s (120 k-points) on 4 vCPUs (AMD EPYC).", "Our DFT code, r²SCAN single point with band energies (12 atoms, 24 k-points, bands at 49 k-points): 9 s on 16 vCPUs (Intel Xeon).", "Our DFT code, r²SCAN single point with band energies, 2 runs (12 atoms): 7 s (24 k-points, bands at 8 k-points) and 18 s (81 k-points, bands at 4 k-points) on 4 vCPUs.", "Our DFT code, HSE06 single point with band energies (12 atoms, 24 k-points, bands at 1 k-point): 2.1 min on 16 vCPUs (Intel Xeon).", "Our DFT code, r²SCAN DFPT Γ-point phonons, permittivity and Born charges with their ground state (12 atoms, 48 k-points, 768-point k-mesh for the field's response in a reduced basis): 4.2 min on one H100 GPU.", "pydefect, finite-size charge corrections, 10 runs: 2 to 3 s each on 4 vCPUs (AMD EPYC), summing to 27 s.", "Its runs, timed or not, include those on the perfect crystal, and the semilocal search for the defect's structures."]}}